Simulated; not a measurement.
{"formula": "AgHgBr2Cl", "space_group": "P2_1/m", "property": "spin–orbit splittings at the band edges", "method": {"name": "r²SCAN with spin–orbit coupling", "program": "dft", "known_error": "In our tests on 11 semiconductors with no atom heavier than tellurium, r²SCAN's split-off energies were typically 5% under the measured ones (in Carrier and Wei, arXiv:cond-mat/0403409), while its gaps are usually too narrow, and its spin splittings have had only one test against measurement (Sakano et al., arXiv:1205.3005)."}, "notes": ["The bands, and so the gap, were made self-consistent with spin–orbit coupling, with no atom moved.", "The crystal has an inversion, which with time reversal keeps every level twofold, so no band's spins are split.", "The remaining notes are on the crystal's structure and ground state.", "r²SCAN+rVV10 puts Cu's and Ag's filled d levels too high, so such a compound's gap is typically 1 to 2 eV too narrow, and can close."], "structure": {"cell": {"a": 6.417, "b": 4.942, "c": 9.396, "beta": 112}, "sites": [["Ag", "2e", 0.1291, 0.25, 0.4976], ["Hg", "2e", 0.7457, 0.25, 0.001], ["Br", "2e", 0.1433, 0.25, 0.1794], ["Br", "2e", 0.6911, 0.25, 0.4685], ["Cl", "2e", 0.3586, 0.25, 0.8442]], "relaxed_in": "r²SCAN+rVV10", "starting_structure": "a calculated one from the Alexandria database"}, "values": {"r²SCAN_gap_without_the_coupling_eV": 0.98, "r²SCAN_gap_with_the_coupling_eV": 0.97, "valence_top_at": "Γ", "conduction_bottom_at": "Γ", "valence_spin_splitting_meV": 0, "valence_spin_splitting_coefficient_α_eV_Å": 0, "conduction_spin_splitting_meV": 0, "conduction_spin_splitting_coefficient_α_eV_Å": 0}, "ground_state": {"method": "r²SCAN+rVV10", "program": "dft", "energy_above_hull_meV_per_atom": 56, "magnetic_order": "none"}, "notes_on_the_results": {"notes": ["Without the coupling, neither edge is a threefold level that lies clear of the other bands, so no split-off energy is given.", "The remaining notes are on the crystal's structure and ground state.", "Started from a learned potential's guess instead, DFT relaxes the crystal into another form, with space group P2_1/m and 27.48 Å³ per atom, which is 3 meV per atom lower."]}, "run_times": {"this_property": ["r²SCAN single point, 2 runs (10 atoms): 9 s (36 k-points) and 21 s (150 k-points) on 4 vCPUs (Intel Xeon).", "r²SCAN single point with band energies (10 atoms, 96 k-points, bands at 163 k-points): 16 s on 16 vCPUs (Intel Xeon).", "r²SCAN single point with band energies (10 atoms, 96 k-points, bands at 22 k-points): 21 s on 4 vCPUs (Intel Xeon).", "r²SCAN+SOC single point with band energies (10 atoms, 60 k-points, with a search for the band edges over many further k-points): 40 s on 16 vCPUs (Intel Xeon).", "Together these used 18 vCPU-minutes."]}}